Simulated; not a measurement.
{"formula": "BaYIn2", "space_group": "P4/mmm", "property": "plasma frequency and Fermi velocity", "method": {"name": "r²SCAN", "program": "The DFT code and BoltzTraP2 26.3.1", "known_error": "In our tests on 28 metals, its plasma frequencies missed the measured ones by 13% in the median and were mostly too high, most of all in the magnets Fe and FeSn, at 1.7 and 2.6 times the measured."}, "notes": ["BoltzTraP2 interpolated the bands from 369 irreducible k-points. The sums over the Fermi surface are at 300 K, without spin–orbit coupling. The plasma frequency is Drude's, unscreened. All electrons are taken to have one mean free path λ, which isn't calculated. Correlations that make electrons heavier are left out."], "values": {"plasma_frequency_eV": 4.12, "rms_fermi_velocity_1e5_m_per_s": 5.83, "resistivity_times_mean_free_path_1e-16_ohm_m2": 18.5, "lowest_plasma_frequency_eV": 3.12, "highest_plasma_frequency_eV": 4.54, "resistivity_times_mean_free_path_along_best_axis_1e-16_ohm_m2": 15.4, "resistivity_times_mean_free_path_along_worst_axis_1e-16_ohm_m2": 31.0}, "structure": {"cell": {"a": 3.988, "c": 8.051}, "sites": [["Ba", "1a", 0, 0, 0], ["Y", "1b", 0, 0, 0.5], ["In", "2h", 0.5, 0.5, 0.298]], "relaxed_in": "r²SCAN", "starting_structure": "a calculated one from the Alexandria database"}, "ground_state": {"method": "r²SCAN", "program": "dft", "energy_above_hull_meV_per_atom": 24, "magnetic_order": "none"}, "notes_on_the_results": {"notes": ["The plasma frequency is 4.54 eV in the ab plane and 3.12 along c, with a root mean square of 4.12. On their own k-mesh, these sums have 0.61 states per eV and atom at the Fermi level.", "The resistivity times λ is 15.4 × 10⁻¹⁶ Ω m² in the ab plane and 31.0 along c, with a harmonic mean of 18.5."]}, "run_times": {"this_property": ["r²SCAN single point with band energies, 5 runs (4 atoms, 384 k-points): from 10 s (bands at 65 k-points) to 18 s (bands at 320 k-points) on 4 vCPUs (AMD EPYC), summing to 79 s.", "BoltzTraP2, band interpolation and Boltzmann transport, 3 runs (4 atoms, 5 bands): from 6 s (65 irreducible k-points) to 9 s (369 irreducible k-points) on 4 vCPUs (AMD EPYC), summing to 23 s.", "Together these used 6.8 vCPU-minutes."]}}